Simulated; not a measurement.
{"formula": "Nb2SnC", "space_group": "P6_3/mmc", "property": "relaxed structure and ground state", "method": {"name": "revPBE+D3", "program": "dft", "in_general": "The crystal is relaxed with density functional theory in a plane-wave PAW code, using revPBE+D3, with spin. That is revPBE, a GGA functional, with the D3(BJ) correction for dispersion forces. DFT starts from a learned potential's guess (PET-MAD or PET-OMat) where that lies near the starting structure, and from the starting structure too where the guess goes far. A few collinear magnetic orders are tried wherever a moment survives, and the relaxation keeps the starting symmetry unless such an order lowers it. All this is at 0 K, for perfectly ordered crystals, without zero-point energy, spin–orbit coupling or a Hubbard U."}, "values": {"volume_Å3_per_atom": 15.26, "density_g_per_cm3": 8.61, "formation_energy_eV_per_atom": -0.497, "band_gap_eV": 0.0, "magnetic_order": "none"}, "structure": {"cell": {"a": 3.204, "c": 13.732}, "sites": [["Nb", "4f", "1/3", "2/3", 0.5839], ["Sn", "2c", "1/3", "2/3", 0.25], ["C", "2a", 0, 0, 0]], "relaxed_in": "revPBE+D3", "starting_structure": "a calculated one from the Materials Project", "before_relaxation": {"space_group": "P6_3/mmc", "cell": {"a": 3.283, "c": 13.769}, "sites": [["Nb", "4f", "1/3", "2/3", 0.5833], ["Sn", "2c", "1/3", "2/3", 0.25], ["C", "2a", 0, 0, 0]]}}, "notes_on_the_results": {"notes": ["Relaxed Nb₂SnC: space group P6_3/mmc, 8 atoms in the primitive cell, 15.26 Å³ per atom, 8.61 g/cm³", "Neighbours: Nb has 3 C at 2.18 Å, 3 Sn at 2.94 Å and 9 Nb (3 at 2.95 and 6 at 3.20 Å). Sn has 6 Nb at 2.94 Å and 6 Sn at 3.20 Å [anticuboctahedron]. C has 6 Nb at 2.18 Å [CNb₆ octahedron, angles 85 to 95°].", "Formation energy: −0.497 eV per atom, from bcc Nb (space group Im-3m), white Sn (space group I4_1/amd; revPBE+D3 puts this form 96 meV per atom lower than grey Sn) and graphite (space group P6_3/mmc).", "Magnetism: no moments. No lower state came from starting with parallel spins.", "Band gap (revPBE+D3): none, so it is a metal. The density of states at the Fermi level, averaged over about 0.1 eV, is 0.43 per eV per atom."]}, "run_times": {"this_calculation": ["revPBE+D3 single point, 5 runs (8 atoms): from 3 s (363 k-points, light settings) to 5 s (900 k-points) on 4 vCPUs, summing to 21 s.", "revPBE+D3 relaxation, 2 runs (8 atoms): 8 s (900 k-points, 4 steps) and 11 s (432 k-points, 6 steps) on 4 vCPUs.", "revPBE+D3 single point with band energies (8 atoms, 432 k-points, bands at 150 k-points): 9 s on 4 vCPUs (Intel Xeon).", "s-dftd3, D3 dispersion energies at several volumes (8 atoms): 1 s on 4 vCPUs (AMD EPYC).", "Together these used 3.3 vCPU-minutes."]}}